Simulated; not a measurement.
{"formula": "Ag2MgSiSe4", "space_group": "I-42m", "property": "spin–orbit splittings at the band edges", "method": {"name": "r²SCAN with spin–orbit coupling", "program": "dft", "known_error": "In our tests on 11 semiconductors with no atom heavier than tellurium, r²SCAN's split-off energies were typically 5% under the measured ones (in Carrier and Wei, arXiv:cond-mat/0403409), while its gaps are usually too narrow, and its spin splittings have had only one test against measurement (Sakano et al., arXiv:1205.3005)."}, "notes": ["The bands, and so the gap, were made self-consistent with spin–orbit coupling, with no atom moved.", "The remaining notes are on the crystal's structure and ground state.", "r²SCAN+rVV10 puts Cu's and Ag's filled d levels too high, so such a compound's gap is typically 0.6 to 1.1 eV too narrow, and can close."], "structure": {"cell": {"a": 5.743, "c": 12.034}, "sites": [["Ag", "4d", 0, 0.5, 0.25], ["Mg", "2a", 0, 0, 0], ["Si", "2b", 0, 0, 0.5], ["Se", "8i", 0.2267, 0.2267, 0.3874]], "relaxed_in": "r²SCAN+rVV10", "starting_structure": "a calculated one, made by putting other elements into a structure from the Materials Project or the Crystallography Open Database and relaxing it with the learned potential PET-OMat"}, "values": {"r²SCAN_gap_without_the_coupling_eV": 1.28, "r²SCAN_gap_with_the_coupling_eV": 1.26, "valence_top_at": "Γ", "conduction_bottom_at": "Γ", "valence_spin_splitting_meV": 0, "valence_spin_splitting_coefficient_α_eV_Å": 0.06, "conduction_spin_splitting_meV": 0, "conduction_spin_splitting_coefficient_α_eV_Å": 0.05}, "ground_state": {"method": "r²SCAN+rVV10", "program": "dft", "energy_above_hull_meV_per_atom": 55, "magnetic_order": "none"}, "notes_on_the_results": {"notes": ["Without the coupling, neither edge is a threefold level that lies clear of the other bands, so no split-off energy is given.", "Spins at the valence edge: the band's two branches lie within 1 meV of each other. Near Γ they part by 2αk, with a linear coefficient α of 0.06 eV Å across [0 0 1] and next to nothing along it. The two branches carry next to no spin.", "Spins at the conduction edge: the band's two branches lie within 1 meV of each other. Near Γ they part by 2αk, with a linear coefficient α of 0.05 eV Å across [0 0 1] and next to nothing along it. The spins turn the opposite way to k as k goes round the point, in Dresselhaus's pattern. Their component along any one axis makes up at most 50% of their squared length, with each direction of k weighted by its splitting squared. By the same measure, Rashba's pattern makes up 0%."]}, "run_times": {"this_property": ["r²SCAN single point, 2 runs (8 atoms): 7 s (75 k-points) and 11 s (200 k-points) on 4 vCPUs (AMD EPYC).", "r²SCAN single point with band energies, 3 runs (8 atoms, 75 k-points): from 8 s (bands at 10 k-points) to 17 s (bands at 50 k-points) on 4 vCPUs (AMD EPYC), summing to 35 s.", "r²SCAN+SOC single point with band energies (8 atoms, 75 k-points, with a search for the band edges over many further k-points): 23 s on 16 vCPUs (AMD EPYC).", "Together these used 9.7 vCPU-minutes."]}}